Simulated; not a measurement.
{"material": "Nb(110) on YAlO₃(010) (orthorhombic perovskite structure)", "family": "metal films on oxides and halides", "design": {"metal": "Nb(110)", "substrate": "YAlO3(010)"}, "interface": "Nb(110) on YAlO₃(010) (orthorhombic perovskite structure)", "metal_structure": "bcc", "model": "A clean film on a clean face, at 0 K. It is strained to a common cell with at least six of its atoms to a layer, and never to a smaller one or a multiple of that, even where the two lattices match, so it usually meets the face at many different sites. The work of adhesion is the work to part them, or twice the metal's surface energy if that is less. The contact angle follows from it by the Young–Dupré equation.", "method": "r²SCAN+rVV10 with PAW at 450 eV, in the DFT code. The learned potential PET-MAD searched for the face's reconstruction and the film's placing, and DFT relaxed the lowest that it found, with the ceramic's lower half held and the film's outer layers rigid. There is no dipole correction. The ceramic's surface energy is that of the lowest reconstruction that PET-MAD found in short searches of the face's smallest cell and of larger ones, by r²SCAN+rVV10, with its own PAW datasets and a smooth cutoff centred on 540 eV. It was relaxed on the slab's top, and the underside's share was taken off, so that the value is for a slab with it on both faces. A longer search might lower it. Each material's crystal, the ceramic's surface energy, the metal's and an insulator's band edges were calculated once beforehand, and aren't among this design's timed runs. The crystals and edges are from the DFT code, and a surface energy whose method isn't given above is from the DFT code.", "check_against_measurements": {"summary": "The work of adhesion was compared with published wetting, mostly read at second hand (Harding 1970, Ogino 1973, Li 1992, Gladkikh 2015, and others). Nearly all is of liquid drops, whose works were divided by 0.78, the median ratio of the liquids' measured tensions to the calculated surface energies. On 46 pairs, changes were 0.73 J/m² off, against 0.84 for predicting none, but changes of substrate alone were no better than predicting none, and Fe, Co and Ni on silica came out about 1 J/m² too low. So the least change is supported only for a change of metal. A single contact angle, fitted to all pairs, does better, at 0.60. Pairs that reacted in the laboratory were left out, though some are allowed here, such as Ti on MgO. The angle was not scored, and the height and the barrier are unchecked. Three pairs that were found later, on Y₂O₃ and BaTiO₃, were missed by 0.4 to 0.6 J/m², and leave those figures nearly as they are. Only 16 of the listed crystals were compared, so the rest are unchecked, as are films of Sb, Bi and compounds.", "properties": {"work of adhesion": {"bar": "missed, with an error in a change of 0.73 J/m² where at most 0.45 was allowed, and 73% of signs right where 80% were needed", "least_change_taken_as_resolved": "0.8 J/m²"}}, "failed": {"a work of adhesion's change between two substrates": "an error in a change of 0.68 J/m², against a bar of 0.45 and 0.60 for predicting no change"}}, "warnings": ["This face is polar, so half of its outermost plane was moved to the slab's other side. A real one may be compensated otherwise."], "caution": "Some of these results are doubtful; see the notes after them.", "work_of_adhesion_J_per_m2": null, "work_to_part_J_per_m2": null, "work_to_part_before_sides_relax_J_per_m2": null, "work_to_part_by_PET_MAD_J_per_m2": null, "given_back_as_sides_relax_J_per_m2": null, "contact_angle_degrees": null, "metal_surface_energy_J_per_m2": 2.48, "ceramic_surface_energy_mean_of_both_faces_J_per_m2": 1.95, "first_layer_above_highest_ceramic_atom_angstrom": 1.59, "first_layer_to_nearest_ceramic_atom": {"Nb–Al": {"least_angstrom": 2.48, "mean_angstrom": 2.88, "film_atoms": 11, "film_atoms_near_the_least": 4, "near_means_within_angstrom": 0.35}, "Nb–O": {"least_angstrom": 2.15, "mean_angstrom": 2.49, "film_atoms": 11, "film_atoms_near_the_least": 9, "near_means_within_angstrom": 0.35}, "Nb–Y": {"least_angstrom": 3.64, "mean_angstrom": 3.99, "film_atoms": 11, "film_atoms_near_the_least": 6, "near_means_within_angstrom": 0.35}}, "in_the_top_angstrom_of_a_cell_of_the_bare_face": "2 O and 1 Al, for the reconstruction under the film", "area_angstrom2": 82.3, "film_principal_strains": [0.0031, -0.0283], "angle_as_laid_between_film_shortest_in_plane_bond_and_face_shortest_repeat_degrees": 9.7, "k_mesh": [5, 2, 1], "electron_barrier_with_HSE06_edges_eV": null, "ceramic_HSE06_gap_on_its_mesh_eV": 7.38, "barrier_range_over_the_middle_atoms_eV": null, "barrier_definition": "The bulk's HSE06 conduction edge, lined up on the electrostatic potential at the slab's middle atoms, less the slab's r²SCAN+rVV10 Fermi level. The range is the span of those atoms' line-ups. That span is between single sites of a thin, relaxed slab, and isn't the mean's error. In 173 test designs the innermost atoms alone moved the mean by at most about 0.25 eV.", "bulk_HSE06_and_r2SCAN_edges_seconds_on_16_CPUs": 37, "crystals": ["YAlO₃ is indexed in Pnma, with a = 5.310 Å, b = 7.362 Å, c = 5.168 Å, as DFT relaxed it. It started from the Materials Project's entry mp-3792, which PET-MAD relaxed first."], "structure_relaxed_by_PET_MAD": {"cell_angstrom": [[0.0, 5.31, 0.0], [-15.505, 0.0, 0.0], [0.0, 0.0, 34.998]], "elements": ["Al", "Al", "Al", "O", "O", "O", "O", "O", "O", "Y", "Y", "Y", "Y", "Y", "Y", "O", "O", "O", "O", "O", "O", "O", "O", "O", "O", "O", "O", "Al", "Al", "Al", "Al", "Al", "Al", "O", "O", "O", "O", "O", "O", "Y", "Y", "Y", "Y", "Y", "Y", "O", "O", "O", "O", "O", "O", "O", "O", "O", "O", "O", "O", "Al", "Al", "Al", "Al", "Al", "Al", "O", "O", "O", "O", "O", "O", "Y", "Y", "Y", "Y", "Y", "Y", "O", "O", "O", "O", "O", "O", "O", "O", "O", "O", "O", "O", "Al", "Al", "Al", "Al", "Al", "Al", "O", "O", "O", "O", "O", "O", "Y", "Y", "Y", "Y", "Y", "Y", "O", "O", "O", "O", "O", "O", "O", "O", "O", "O", "O", "O", "Al", "Al", "Al", "Nb", "Nb", "Nb", "Nb", "Nb", "Nb", "Nb", "Nb", "Nb", "Nb", "Nb", "Nb", "Nb", "Nb", "Nb", "Nb", "Nb", "Nb", "Nb", "Nb", "Nb", "Nb", "Nb", "Nb", "Nb", "Nb", "Nb", "Nb", "Nb", "Nb", "Nb", "Nb", "Nb", "Nb", "Nb", "Nb", "Nb", "Nb", "Nb", "Nb", "Nb", "Nb", "Nb", "Nb"], "positions_angstrom": [[-7.476, 2.301, 5.73], [-2.308, 2.301, 5.73], [-12.645, 2.301, 5.73], [-7.726, 0.68, 5.5], [-2.558, 0.68, 5.5], [-12.894, 0.68, 5.5], [-6.074, 3.211, 5.828], [-0.906, 3.211, 5.828], [-11.243, 3.211, 5.828], [-7.723, 5.021, 7.372], [-2.554, 5.021, 7.372], [-12.891, 5.021, 7.372], [-5.159, 2.385, 7.584], [-15.496, 2.385, 7.584], [-10.327, 2.385, 7.584], [-9.908, 0.174, 7.537], [-4.74, 0.174, 7.537], [-15.077, 0.174, 7.537], [-8.218, 2.796, 7.29], [-3.049, 2.796, 7.29], [-13.386, 2.796, 7.29], [-6.272, 3.738, 9.005], [-1.104, 3.738, 9.005], [-11.44, 3.738, 9.005], [-6.75, 1.106, 8.958], [-1.581, 1.106, 8.958], [-11.918, 1.106, 8.958], [-7.742, 2.661, 9.37], [-2.574, 2.661, 9.37], [-12.911, 2.661, 9.37], [-10.352, 5.302, 9.292], [-5.183, 5.302, 9.292], [-0.015, 5.302, 9.292], [-8.843, 4.165, 9.636], [-3.675, 4.165, 9.636], [-14.012, 4.165, 9.636], [-9.265, 1.573, 9.689], [-4.096, 1.573, 9.689], [-14.433, 1.573, 9.689], [-10.275, 2.936, 11.189], [-5.107, 2.936, 11.189], [-15.444, 2.936, 11.189], [-7.829, 0.27, 11.145], [-2.66, 0.27, 11.145], [-12.997, 0.27, 11.145], [-7.311, 2.537, 11.182], [-2.142, 2.537, 11.182], [-12.479, 2.537, 11.182], [-5.605, 5.204, 11.152], [-0.437, 5.204, 11.152], [-10.774, 5.204, 11.152], [-9.27, 1.557, 12.687], [-4.102, 1.557, 12.687], [-14.438, 1.557, 12.687], [-8.82, 4.212, 12.687], [-3.651, 4.212, 12.687], [-13.988, 4.212, 12.687], [-10.337, 0.0, 13.01], [-5.168, 0.0, 13.01], [0.0, 0.0, 13.01], [-7.753, 2.655, 13.01], [-2.584, 2.655, 13.01], [-12.921, 2.655, 13.01], [-6.678, 1.113, 13.35], [-1.508, 1.096, 13.362], [-11.85, 1.115, 13.359], [-6.237, 3.765, 13.347], [-1.066, 3.754, 13.36], [-11.412, 3.771, 13.358], [-7.682, 5.052, 14.837], [-2.523, 5.013, 14.857], [-12.854, 5.047, 14.845], [-5.229, 2.382, 14.851], [-0.076, 2.354, 14.869], [-10.401, 2.399, 14.858], [-9.898, 0.141, 14.868], [-4.718, 0.126, 14.867], [-15.057, 0.098, 14.888], [-8.209, 2.804, 14.875], [-3.017, 2.754, 14.891], [-13.366, 2.788, 14.904], [-6.237, 3.785, 16.318], [-1.059, 3.704, 16.393], [-11.394, 3.8, 16.382], [-6.704, 1.108, 16.339], [-1.525, 1.033, 16.385], [-11.876, 1.091, 16.389], [-7.718, 2.705, 16.709], [-2.575, 2.612, 16.752], [-12.9, 2.692, 16.749], [-10.335, 5.347, 16.683], [-5.209, 5.298, 16.692], [-15.529, 5.245, 16.717], [-8.829, 4.281, 17.109], [-3.682, 4.179, 17.089], [-14.013, 4.203, 17.164], [-9.312, 1.619, 17.058], [-4.126, 1.519, 17.108], [-14.464, 1.526, 17.112], [-10.243, 3.016, 18.575], [-5.095, 2.892, 18.639], [-15.47, 2.812, 18.647], [-7.887, 0.455, 18.597], [-2.73, 0.242, 18.584], [-12.976, 0.395, 18.554], [-7.236, 2.561, 18.475], [-2.125, 2.406, 18.565], [-12.372, 2.543, 18.526], [-5.713, 5.23, 18.556], [-0.566, 5.052, 18.612], [-10.765, 5.243, 18.633], [-9.267, 1.669, 20.036], [-4.895, 1.727, 20.612], [-14.437, 1.248, 20.017], [-9.189, 4.373, 20.773], [-3.892, 4.341, 20.089], [-14.712, 3.822, 20.745], [-10.446, 0.388, 20.354], [-5.438, 0.0, 20.355], [-15.681, 0.04, 20.337], [-18.852, 9.074, 22.06], [-17.288, 6.562, 22.435], [-16.13, 9.428, 22.545], [-21.689, 8.32, 22.298], [-20.084, 6.134, 22.651], [-24.517, 7.791, 22.046], [-23.151, 5.263, 22.178], [-27.316, 7.27, 22.495], [-25.979, 10.089, 22.661], [-30.077, 7.15, 22.109], [-28.711, 9.822, 22.303], [-18.134, 10.37, 24.785], [-16.705, 7.941, 24.783], [-15.292, 5.563, 24.741], [-20.982, 9.834, 24.723], [-19.535, 7.508, 24.777], [-23.747, 9.318, 24.7], [-22.376, 6.92, 24.685], [-26.617, 8.8, 24.836], [-25.148, 6.423, 24.741], [-29.424, 8.447, 24.737], [-28.027, 5.981, 24.771], [-18.838, 8.89, 27.168], [-17.428, 6.476, 27.168], [-16.018, 9.372, 27.168], [-21.657, 8.407, 27.168], [-20.247, 5.993, 27.168], [-24.476, 7.924, 27.168], [-23.066, 5.51, 27.168], [-27.295, 7.441, 27.168], [-25.886, 10.338, 27.168], [-30.114, 6.959, 27.168], [-28.705, 9.855, 27.168], [-18.133, 10.338, 29.498], [-16.723, 7.924, 29.498], [-15.314, 5.51, 29.498], [-20.952, 9.855, 29.498], [-19.542, 7.441, 29.498], [-23.771, 9.372, 29.498], [-22.362, 6.959, 29.498], [-26.59, 8.89, 29.498], [-25.181, 6.476, 29.498], [-29.41, 8.407, 29.498], [-28.0, 5.993, 29.498]]}, "structure_relaxed_by_DFT": {"cell_angstrom": [[0.0, 5.31, 0.0], [-15.505, 0.0, 0.0], [0.0, 0.0, 34.998]], "elements": ["Al", "Al", "Al", "O", "O", "O", "O", "O", "O", "Y", "Y", "Y", "Y", "Y", "Y", "O", "O", "O", "O", "O", "O", "O", "O", "O", "O", "O", "O", "Al", "Al", "Al", "Al", "Al", "Al", "O", "O", "O", "O", "O", "O", "Y", "Y", "Y", "Y", "Y", "Y", "O", "O", "O", "O", "O", "O", "O", "O", "O", "O", "O", "O", "Al", "Al", "Al", "Al", "Al", "Al", "O", "O", "O", "O", "O", "O", "Y", "Y", "Y", "Y", "Y", "Y", "O", "O", "O", "O", "O", "O", "O", "O", "O", "O", "O", "O", "Al", "Al", "Al", "Al", "Al", "Al", "O", "O", "O", "O", "O", "O", "Y", "Y", "Y", "Y", "Y", "Y", "O", "O", "O", "O", "O", "O", "O", "O", "O", "O", "O", "O", "Al", "Al", "Al", "Nb", "Nb", "Nb", "Nb", "Nb", "Nb", "Nb", "Nb", "Nb", "Nb", "Nb", "Nb", "Nb", "Nb", "Nb", "Nb", "Nb", "Nb", "Nb", "Nb", "Nb", "Nb", "Nb", "Nb", "Nb", "Nb", "Nb", "Nb", "Nb", "Nb", "Nb", "Nb", "Nb", "Nb", "Nb", "Nb", "Nb", "Nb", "Nb", "Nb", "Nb", "Nb", "Nb", "Nb"], "positions_angstrom": [[-7.476, 2.301, 5.73], [-2.308, 2.301, 5.73], [-12.645, 2.301, 5.73], [-7.726, 0.68, 5.5], [-2.558, 0.68, 5.5], [-12.894, 0.68, 5.5], [-6.074, 3.211, 5.828], [-0.906, 3.211, 5.828], [-11.243, 3.211, 5.828], [-7.723, 5.021, 7.372], [-2.554, 5.021, 7.372], [-12.891, 5.021, 7.372], [-5.159, 2.385, 7.584], [-15.496, 2.385, 7.584], [-10.327, 2.385, 7.584], [-9.908, 0.174, 7.537], [-4.74, 0.174, 7.537], [-15.077, 0.174, 7.537], [-8.218, 2.796, 7.29], [-3.049, 2.796, 7.29], [-13.386, 2.796, 7.29], [-6.272, 3.738, 9.005], [-1.104, 3.738, 9.005], [-11.44, 3.738, 9.005], [-6.75, 1.106, 8.958], [-1.581, 1.106, 8.958], [-11.918, 1.106, 8.958], [-7.742, 2.661, 9.37], [-2.574, 2.661, 9.37], [-12.911, 2.661, 9.37], [-10.352, 5.302, 9.292], [-5.183, 5.302, 9.292], [-0.015, 5.302, 9.292], [-8.843, 4.165, 9.636], [-3.675, 4.165, 9.636], [-14.012, 4.165, 9.636], [-9.265, 1.573, 9.689], [-4.096, 1.573, 9.689], [-14.433, 1.573, 9.689], [-10.275, 2.936, 11.189], [-5.107, 2.936, 11.189], [-15.444, 2.936, 11.189], [-7.829, 0.27, 11.145], [-2.66, 0.27, 11.145], [-12.997, 0.27, 11.145], [-7.311, 2.537, 11.182], [-2.142, 2.537, 11.182], [-12.479, 2.537, 11.182], [-5.605, 5.204, 11.152], [-0.437, 5.204, 11.152], [-10.774, 5.204, 11.152], [-9.27, 1.557, 12.687], [-4.102, 1.557, 12.687], [-14.438, 1.557, 12.687], [-8.82, 4.212, 12.687], [-3.651, 4.212, 12.687], [-13.988, 4.212, 12.687], [-10.337, 0.0, 13.01], [-5.168, 0.0, 13.01], [0.0, 0.0, 13.01], [-7.753, 2.655, 13.01], [-2.584, 2.655, 13.01], [-12.921, 2.655, 13.01], [-6.682, 1.106, 13.327], [-1.513, 1.09, 13.341], [-11.854, 1.108, 13.337], [-6.234, 3.759, 13.324], [-1.064, 3.748, 13.34], [-11.41, 3.766, 13.338], [-7.687, 5.051, 14.828], [-2.525, 5.013, 14.854], [-12.857, 5.048, 14.838], [-5.23, 2.38, 14.84], [-0.077, 2.355, 14.864], [-10.403, 2.401, 14.852], [-9.9, 0.137, 14.847], [-4.718, 0.117, 14.846], [-15.059, 0.094, 14.868], [-8.209, 2.799, 14.853], [-3.017, 2.75, 14.872], [-13.365, 2.785, 14.883], [-6.239, 3.788, 16.288], [-1.067, 3.715, 16.372], [-11.398, 3.81, 16.365], [-6.697, 1.117, 16.297], [-1.516, 1.05, 16.348], [-11.871, 1.104, 16.352], [-7.719, 2.706, 16.688], [-2.577, 2.611, 16.729], [-12.912, 2.695, 16.729], [-10.333, 5.363, 16.657], [-5.216, 5.302, 16.666], [-15.532, 5.257, 16.696], [-8.822, 4.297, 17.074], [-3.679, 4.191, 17.061], [-14.014, 4.214, 17.132], [-9.314, 1.635, 17.016], [-4.13, 1.519, 17.065], [-14.468, 1.537, 17.078], [-10.272, 3.044, 18.519], [-5.096, 2.894, 18.585], [-15.502, 2.825, 18.617], [-7.902, 0.466, 18.586], [-2.75, 0.246, 18.581], [-12.981, 0.395, 18.526], [-7.229, 2.549, 18.444], [-2.151, 2.408, 18.532], [-12.382, 2.534, 18.494], [-5.732, 5.221, 18.505], [-0.575, 5.077, 18.561], [-10.76, 5.276, 18.582], [-9.282, 1.731, 19.978], [-4.886, 1.702, 20.519], [-14.432, 1.288, 19.978], [-9.136, 4.442, 20.692], [-3.931, 4.333, 20.085], [-14.677, 3.889, 20.656], [-10.42, 0.424, 20.283], [-5.47, -0.003, 20.286], [-15.681, 0.081, 20.265], [-18.82, 9.021, 22.048], [-17.293, 6.512, 22.34], [-16.104, 9.347, 22.423], [-21.672, 8.27, 22.224], [-20.069, 6.11, 22.579], [-24.499, 7.758, 21.998], [-23.099, 5.232, 22.172], [-27.31, 7.21, 22.41], [-25.959, 10.005, 22.535], [-30.077, 7.125, 22.07], [-28.718, 9.76, 22.246], [-18.099, 10.33, 24.68], [-16.679, 7.916, 24.703], [-15.287, 5.516, 24.66], [-20.939, 9.82, 24.646], [-19.513, 7.477, 24.69], [-23.73, 9.282, 24.614], [-22.353, 6.896, 24.594], [-26.586, 8.768, 24.737], [-25.142, 6.371, 24.652], [-29.399, 8.403, 24.661], [-28.007, 5.926, 24.671], [-18.816, 8.865, 27.028], [-17.407, 6.451, 27.028], [-15.997, 9.348, 27.028], [-21.636, 8.382, 27.028], [-20.226, 5.968, 27.028], [-24.455, 7.899, 27.028], [-23.045, 5.486, 27.028], [-27.274, 7.417, 27.028], [-25.864, 10.313, 27.028], [-30.093, 6.934, 27.028], [-28.684, 9.83, 27.028], [-18.112, 10.313, 29.358], [-16.702, 7.899, 29.358], [-15.293, 5.486, 29.358], [-20.931, 9.83, 29.358], [-19.521, 7.417, 29.358], [-23.75, 9.348, 29.358], [-22.34, 6.934, 29.358], [-26.569, 8.865, 29.358], [-25.16, 6.451, 29.358], [-29.388, 8.382, 29.358], [-27.979, 5.968, 29.358]]}, "notes_on_the_results": {"warnings": ["The film wasn't laid on the reconstruction whose surface energy is given, but on a costlier one. On the lower one its height, its structure and any barrier could differ a good deal."], "why_null": "Values of work_of_adhesion_J_per_m2, work_to_part_J_per_m2, work_to_part_before_sides_relax_J_per_m2, work_to_part_by_PET_MAD_J_per_m2, given_back_as_sides_relax_J_per_m2, contact_angle_degrees, electron_barrier_with_HSE06_edges_eV and barrier_range_over_the_middle_atoms_eV that aren't known to be sound are left out."}, "run_times": ["search of a film's placings with PET-MAD (164 atoms): 216 s on 16 vCPUs (AMD EPYC).", "r²SCAN+rVV10 relaxation of a slab, 6 runs (44 to 164 atoms): 37 to 4,084 s each on 16 vCPUs (AMD EPYC, Intel Xeon).", "r²SCAN+rVV10 levels of a slab (164 atoms): 137 s on 16 vCPUs (AMD EPYC)."]}